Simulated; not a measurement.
{"formula": "Ba5Nb2O10", "space_group": "Cmc2_1", "property": "piezoelectric response", "method": {"name": "r²SCAN, from the Berry phases and stresses of strained cells, the Born charges and the vibrations at Γ, at 0 K", "program": "dft", "known_error": "In our tests of r²SCAN on three crystals like wurtzite, d₃₃ was 2 to 20% from the measured one, and a soft crystal's coefficients, or those whose electrons' and atoms' parts largely cancel, can be much further off."}, "notes": ["The remaining notes are on the crystal's structure and ground state.", "In a wide-gap oxide of Ti, V, Nb, Ta, Mo or W, the gap in r²SCAN is typically 0 to 15% below the measured edge of absorption, by our tests."], "caution": "Some of these results are doubtful; see the notes after them.", "values": {"largest_longitudinal_e_C_per_m2": null, "largest_longitudinal_d_pC_per_N": null, "largest_shear_d_pC_per_N": null, "size_of_hydrostatic_d_pC_per_N": null, "largest_longitudinal_g_mV_m_per_N": null, "largest_thickness_coupling_k2_percent": null, "largest_shear_thickness_coupling_k2_percent": null, "largest_clamped_film_e31f_C_per_m2": null, "largest_harvesting_figure_GPa": null, "e_C_per_m2": null, "d_pC_per_N": null}, "structure": {"cell": {"a": 6.045, "b": 10.603, "c": 18.197}, "sites": [["Ba", "4a", 0, 0.0038, 0], ["Ba", "4a", 0, 0.0047, 0.2302], ["Ba", "4a", 0, 0.3111, 0.3874], ["Ba", "4a", 0, 0.3245, 0.6139], ["Ba", "4a", 0, 0.3477, 0.8425], ["Nb", "4a", 0, 0.3356, 0.0355], ["Nb", "4a", 0, 0.3407, 0.1967], ["O", "4a", 0, 0.071, 0.366], ["O", "4a", 0, 0.193, 0.1272], ["O", "4a", 0, 0.4769, 0.9734], ["O", "4a", 0, 0.4874, 0.7332], ["O", "8b", 0.2218, 0.407, 0.1109], ["O", "8b", 0.2289, 0.2373, 0.9904], ["O", "8b", 0.2398, 0.2847, 0.2549]], "relaxed_in": "r²SCAN", "starting_structure": "a calculated one from the Alexandria database"}, "ground_state": {"method": "r²SCAN", "program": "dft", "energy_above_hull_meV_per_atom": 17, "magnetic_order": "none"}, "notes_on_the_results": {"notes": ["No reliable coefficients were found. A vibration at Γ is imaginary, at 77i cm⁻¹, so in r²SCAN the crystal would distort, unless zero-point motion or heat holds it. The response to a strain is given only at a minimum. That vibration's kinetic energy is 61% O and 37% Ba. Moving the atoms along the vibration at 77i cm⁻¹ would lower the space group to P2_1."]}, "run_times": {"this_property": ["r²SCAN DFPT Γ-point phonons, permittivity and Born charges with their ground state (34 atoms, 24 k-points, further k-points of its own for the field's response): 5.6 min on 16 vCPUs (Intel Xeon)."]}}